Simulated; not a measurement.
{"formula": "SrB2S4", "space_group": "P2_1/c", "property": "point defect", "of": {"defect": "Be on B's site", "site": ["B", "4e", 0.4657, 0.5839, 0.5689]}, "method": {"name": "r²SCAN supercell at one k-point, searched from several starting structures in PBEsol, corrected for its size, and set against HSE06's band edges", "program": "VASP 6.6.1, with our DFT code for the band edges and the permittivity, and pydefect 0.10.1 for the correction", "known_error": "Twenty-four acceptors' levels were 0.26 eV from measured ones on average, and mostly too deep, and localised holes were up to 0.8 eV too deep; formation energies were 0.5 eV off for Schottky and Frenkel pairs, nearly all in halides, and a like calculation of neutral oxygen vacancies was 0.8 eV off."}, "notes": ["The remaining notes are on the crystal's structure and ground state.", "The gap in r²SCAN is typically 20 to 30% too narrow, by our tests."], "caution": "Some of these results are doubtful; see the notes after them.", "values": {"host_band_gap_eV": 3.83, "stable_charges": [0, -1], "further_charges_may_be_stable": true, "transition_levels": [{"charges": "0/-1", "above_valence_band_eV": 0.69, "below_conduction_band_eV": 3.14, "kind": "hole localised at the defect"}], "formation_energy_with_fermi_level_at_valence_band_top_eV": {"+1": 1.15, "0": 1.04, "-1": 1.73}, "formation_energy_with_fermi_level_in_mid_gap_eV": -0.19, "growth_for_these_energies": {"favours_the_defect": "most", "chemical_potentials_from_elements_at_0_K_eV": {"Be": -2.38, "B": -1.24}, "in_equilibrium_with": ["solid Sr₃B₂S₆ from the Materials Project", "solid BS₂", "solid BeS from the Materials Project"]}, "unpaired_electrons": {"0": 1, "-1": 0}, "capture_of_a_carrier": {"charge_before": 0, "captures": "electron", "zero_phonon_line_eV": 3.14, "relaxation_energy_eV": 0.51, "mean_phonon_energy_meV": 46, "huang_rhys_factor": 11.1, "classical_barrier_to_nonradiative_capture_eV": 3.39, "emission_peak_if_radiative_eV": 2.63, "emission_width_at_300_K_eV": 0.43}}, "structure": {"cell": {"a": 6.512, "b": 14.204, "c": 6.12, "beta": 109.98}, "sites": [["Sr", "4e", 0.1889, 0.1032, 0.3043], ["B", "4e", 0.2709, 0.7278, 0.8202], ["B", "4e", 0.4657, 0.5839, 0.5689], ["S", "4e", 0.0857, 0.7389, 0.0062], ["S", "4e", 0.2673, 0.0075, 0.8563], ["S", "4e", 0.3708, 0.5998, 0.8301], ["S", "4e", 0.4724, 0.1957, 0.0609]], "relaxed_in": "r²SCAN", "starting_structure": "a measured one from the Crystallography Open Database"}, "ground_state": {"method": "r²SCAN", "program": "our DFT code", "energy_above_hull_meV_per_atom": 0, "magnetic_order": "none"}, "notes_on_the_results": {"notes": ["Charges from +1 to −1 were calculated, in a supercell of 84 atoms whose images lie 10.3 Å apart. There, at one mean-value k-point, away from Γ, VASP relaxed ten defect structures with PBEsol, and then, with r²SCAN, the best at each charge that the defect held. A relaxation stops, often at its first step in the second functional, once it is predicted to gain under 4 meV more in the first or 8 meV in the second, and that gain is counted. One that runs out of steps may have up to 50 meV left. The size correction (after Kumagai and Oba) uses a static permittivity of 8.4 to 10.9 by axis. Of two sites it is on the one that is lowest at a charge of −1, by 0.20 eV in PBEsol. Its other charges were started only there, and on another site its levels may differ.", "Aligned by the mean electrostatic potential, HSE06's valence-band top lies 0.42 eV below r²SCAN's, and its conduction-band bottom 0.27 eV above r²SCAN's, whose gap is 3.13 eV with the supercell's settings. Unless it is said below, a deep level stays put while those edges move, so its depth changes by that edge's shift.", "At the level (0/−1) the hole is localised on a pair of S that were 3.40 Å apart. Its energy is taken from the orbital that it empties, in the distorted cell with that orbital filled, since r²SCAN would spread it out, and moves with the valence-band top from r²SCAN to HSE06. It isn't known whether the defect can turn positive, since no starting structure put a second hole into the first one's distortion.", "At a charge of −1, it has 4 S at 2.03 to 2.16 Å, where B had 4 S at 1.88 to 1.97 Å. At a charge of 0 the defect has the localised hole. It is shared by two S, which close from 3.40 to 3.18 Å and hold 42% and 20% of its orbital.", "At a charge of +1 it or the atoms near it can rearrange, but the best such structure that was found misses being stable by 0.11 eV where it comes nearest: it has 4 S at 1.95 to 2.11 Å and 1 B at 2.29 Å, where B had 4 S at 1.88 to 1.97 Å, and lies 0.6 Å off the site, and one S atom has moved 0.8 Å off its site, and two S have formed a bond of 2.16 Å.", "At a charge of 0 the defect can capture an electron from the conduction-band bottom, which frees 3.14 eV. The atoms then move, by 3.2 amu^½ Å in mass-weighted distance, and give 0.51 eV to phonons, so the emission peaks at 2.63 eV. Of that relaxation, 0.16 eV is the correction for the cell's size, mostly for the ions' polarisation beyond it. The motion and its forces are only those within the cell. By the forces that set off that motion, the phonons' mean energy is 46 meV, and so the Huang–Rhys factor is 11. That makes the band 0.36 eV wide at half its height in the cold, and 0.43 eV at 300 K. The two states' parabolas cross 3.4 eV up, which is the classical barrier to capture without light. Any error in HSE06's gap passes into these energies. Stiff modes rule the phonons' mean energy, so the Huang–Rhys factor is a lower bound. The electron is taken from its band's edge, though by this method it first traps itself in this crystal, by 0.72 eV, which would lower the zero-phonon line by as much. In our tests in GaN, this method's emission peaks were 0.15 to 0.9 eV too low.", "With the Fermi level less than 2.10 eV below the conduction-band bottom its energy is below zero, so it would form until it had pushed the Fermi level back.", "Only the nearest neighbours are listed, so longer bonds may be left out. HSE06 often makes so wide a gap too narrow, by a few tenths of an eV or, in the widest, by over 2 eV, so levels may lie further from one edge or both than is given, and one just inside the true gap may be missed. The edges' error also passes into the formation energies of charged states, and of those with a shallow or localised carrier."]}, "run_times": {"this_property": ["Our DFT code, r²SCAN single point (28 atoms, 20 k-points): 17 s on 4 vCPUs (AMD EPYC).", "Our DFT code, HSE06 single point with band energies (28 atoms, 12 k-points, bands at 1 k-point): 1.8 min on 16 vCPUs (AMD EPYC).", "Our DFT code, r²SCAN single point with band energies (28 atoms, 40 k-points, bands at 4 k-points): 12 s on 16 vCPUs (AMD EPYC).", "Our DFT code, r²SCAN DFPT Γ-point phonons, permittivity and Born charges with their ground state (28 atoms, 20 k-points, 80-point k-mesh for the density and further k-points of its own for the field's response): 2.5 min on 16 vCPUs (AMD EPYC).", "pydefect, finite-size charge corrections, 18 runs: 3 to 7 s each on 4 vCPUs (AMD EPYC), summing to 70 s.", "Its runs, timed or not, include those on the perfect crystal, and any on an element, but not those behind its hull of competing phases."]}}